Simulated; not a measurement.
{"formula": "Bi2Fe4O9", "space_group": "Pbam", "property": "band gap", "method": {"name": "HSE06, without phonons or spin–orbit coupling, but for the values that name the coupling", "program": "dft", "known_error": "In our tests on 44 magnetic insulators of 3d metals, HSE06 missed the measured gap, mostly an edge of absorption, by 0.7 eV on average, and was usually too wide."}, "notes": ["Whether the gap is direct is judged in the zone of the magnetic cell, which is twice as large as the crystal's primitive cell and folds its bands.", "Excitations within a partly filled d shell can absorb light far below this gap.", "That is with the moments along c, and is only an estimate, since a magnet's band edges may be other states in the two methods.", "The remaining notes are on the crystal's structure and ground state.", "A non-collinear magnetic order, of which none was calculated, may be lower.", "r²SCAN+U can choose the wrong magnetic order, or give one to a crystal that really has none."], "caution": "The crystal's structure or ground state is in some doubt; see the notes after the results.", "values": {"band_gap_eV": 3.59, "gap_type": "direct", "least_direct_gap_eV": 3.59, "band_gap_with_spin_orbit_eV": 3.54, "sizes_of_the_largest_moments_within_atomic_spheres_μB": {"Fe": 4.0, "O": 0.18}}, "measured": ["Measured: band gap 2.1 eV (approximate value).", "Measured: ordered moment 3.52 μB (single crystal, for Fe, 15 K, single-crystal neutron diffraction).", "Measured: ordered moment 3.73 μB (single crystal, for Fe, 15 K, single-crystal neutron diffraction).", "Measured on Bi2Fe4O9 (Pbam): smallest direct gap 2.8 eV (film, optical)."], "structure": {"cell": {"a": 8.034, "b": 8.462, "c": 6.036}, "sites": [["Bi", "4g", 0.1795, 0.3245, 0], ["Fe", "4e", 0, 0, 0.2592], ["Fe", "4h", 0.1474, 0.6638, 0.5], ["O", "2d", 0, 0.5, 0.5], ["O", "4g", 0.1504, 0.0692, 0], ["O", "4h", 0.1339, 0.0932, 0.5], ["O", "8i", 0.1304, 0.7939, 0.2415]], "relaxed_in": "r²SCAN+U (U = 2.5 eV on Fe)", "starting_structure": "a measured one from the Crystallography Open Database"}, "ground_state": {"method": "r²SCAN+U", "program": "dft", "energy_above_hull_meV_per_atom": 0, "band_gap_eV": 2.6, "band_gap_with_spin_orbit_eV": 2.54, "magnetic_order": "antiferromagnetic"}, "notes_on_the_results": {"notes": ["The gap with spin–orbit coupling is HSE06's, less the 0.05 eV that the coupling takes from the gap in r²SCAN+U on this structure.", "The remaining notes are on the crystal's structure and ground state.", "In its magnetic order, a distortion shifts atoms by up to 0.01 Å, which is averaged out in the structure that is given."]}, "run_times": {"this_property": ["HSE06 single point with band energies (60 atoms, 6 k-points, bands at 1 k-point, spin-polarised): 7.0 min on 32 vCPUs (AMD EPYC)."]}}